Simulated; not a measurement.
{"material": "amorphous Ta₀.₇Al₀.₃O₂.₂ on GaN", "family": "amorphous insulators on GaN and silicon carbide", "design": {"channel": "GaN", "host": "Ta", "guest": "Al", "share": 0.3, "nitrogen": 0}, "what": "one periodic stack of amorphous Ta₀.₇Al₀.₃O₂.₂ and GaN(0001), with two interfaces", "formula": "Al10Ga120Ta24H18N120O84", "method": "Quenched from the melt with the learned potential PET-MAD, and partly relaxed in r²SCAN with the channel's inner planes held. The barriers use this stack's line-up, HSE06 edges for the channel, and dielectric-dependent PBE0 edges for the vibrating glass. The channel is two mirrored halves, whose backs are capped with hydrogen and face each other across a gap.", "check_against_measurements": {"summary": "Barriers for holes were compared with 18 photoemission values from three groups, mostly of simple oxides on GaN. A change of insulator within one group's values was 0.63 eV off, against 1.03 eV for predicting no change, but among the metal oxides alone it was hardly better than predicting no change. Barriers for electrons failed the same check (1.6 eV off, no better than no change), and oxynitrides, the interface's own dipole and the other properties are unchecked.", "properties": {"barrier for holes": {"bar": "missed, with an error in a change of 0.63 eV, where 0.5 was allowed and predicting no change gives 1.03", "least_change_taken_as_resolved": "0.65 eV"}}, "failed": {"barrier for electrons": "an error in a change of 1.63 eV, against a bar of 0.50 and 1.60 for predicting no change"}}, "known_limit": "Against 12 measured cases on GaN and SiC, ten of this method's conduction edges were within about 0.8 eV, as often high as low. MgO's was about 3 eV too low, and that of an oxide of Al and Ti 1.5 eV too high. So a change in the barrier for electrons between insulators was no better than predicting none.", "caveats": ["By our own rule, a cell is partly crystallised if its cations' strongest Bragg peak is over half a perfect crystal's. Glassy ones have 0.15 to 0.4 of it, and some lie between.", "The hybrid's gaps of these glasses can miss those of real films by about 2 eV either way. Silica's is 9.9 eV against a measured 8.9 (Afanas'ev and Stesmans, 2000), and MgO's barriers on GaN are 2.3 eV for holes and 0.1 for electrons, against a measured 1.2 and 2.8 (Supardan and colleagues, 2019)."], "against_photoemission": "This very pair wasn't compared. In the check's Ta₂O₅ on GaN, the insulator's conduction edge over the channel's valence edge is 0.78 eV above one group's measured value, and the barrier for holes is 0.44 eV above one group's measured value. This design may miss by another amount.", "quench_ps": 13.8, "partly_crystallised": false, "strongest_bragg_peak_of_the_cations": 0.249, "barriers_ev": {"electrons": 1.622, "holes": 1.308}, "r2scan_gap_at_one_k_point_ev": 1.817, "largest_force_left_ev_angstrom": 0.102, "structure_from_learned_potential": {"lattice_angstrom": [[9.567, 5.524, 0.0], [-9.567, 5.524, 0.0], [0.0, 0.0, 47.438]], "sites_fractional": [["Ga", 0.0032, 0.4981, 0.5906], ["Ga", 0.168, 0.8345, 0.5907], ["Ga", 0.9977, 0.9961, 0.5914], ["Ga", 0.1732, 0.3393, 0.5932], ["Ga", 0.3333, 0.669, 0.5892], ["Ga", 0.3336, 0.164, 0.5942], ["Ga", 0.5075, 0.4988, 0.5939], ["Ga", 0.6631, 0.8304, 0.5922], ["Ga", 0.4999, 0.9968, 0.5922], ["Ga", 0.6669, 0.3274, 0.5899], ["Ga", 0.8381, 0.6662, 0.5916], ["Ga", 0.8336, 0.1593, 0.593], ["N", 0.1653, 0.6653, 0.5763], ["N", 0.3363, 0.0012, 0.5786], ["N", 0.1675, 0.1678, 0.5801], ["N", 0.3416, 0.5024, 0.5786], ["N", 0.5012, 0.8341, 0.5771], ["N", 0.499, 0.3282, 0.5784], ["N", 0.671, 0.6676, 0.5788], ["N", 0.8308, 0.996, 0.5777], ["N", 0.6685, 0.1622, 0.5781], ["N", 0.8343, 0.4965, 0.5777], ["N", 0.9989, 0.8326, 0.577], ["N", 0.0004, 0.3285, 0.5792], ["Ga", 0.1664, 0.6668, 0.5361], ["Ga", 0.3342, 0.0007, 0.5373], ["Ga", 0.1671, 0.167, 0.5379], ["Ga", 0.335, 0.5001, 0.5373], ["Ga", 0.5008, 0.8341, 0.5365], ["Ga", 0.4992, 0.3325, 0.5373], ["Ga", 0.6672, 0.6669, 0.5375], ["Ga", 0.8326, 0.9993, 0.537], ["Ga", 0.667, 0.1656, 0.537], ["Ga", 0.8336, 0.4999, 0.5367], ["Ga", 0.9994, 0.8331, 0.5365], ["Ga", 0.9999, 0.3321, 0.5374], ["N", 0.0, 0.5, 0.5232], ["N", 0.1667, 0.8333, 0.5232], ["N", 0.0, 0.0, 0.5232], ["N", 0.1667, 0.3333, 0.5232], ["N", 0.3333, 0.6667, 0.5232], ["N", 0.3333, 0.1667, 0.5232], ["N", 0.5, 0.5, 0.5232], ["N", 0.6667, 0.8333, 0.5232], ["N", 0.5, 0.0, 0.5232], ["N", 0.6667, 0.3333, 0.5232], ["N", 0.8333, 0.6667, 0.5232], ["N", 0.8333, 0.1667, 0.5232], ["Ga", 0.0, 0.5, 0.482], ["Ga", 0.1667, 0.8333, 0.482], ["Ga", 0.0, 0.0, 0.482], ["Ga", 0.1667, 0.3333, 0.482], ["Ga", 0.3333, 0.6667, 0.482], ["Ga", 0.3333, 0.1667, 0.482], ["Ga", 0.5, 0.5, 0.482], ["Ga", 0.6667, 0.8333, 0.482], ["Ga", 0.5, 0.0, 0.482], ["Ga", 0.6667, 0.3333, 0.482], ["Ga", 0.8333, 0.6667, 0.482], ["Ga", 0.8333, 0.1667, 0.482], ["N", 0.1667, 0.6667, 0.4685], ["N", 0.3333, 1.0, 0.4685], ["N", 0.1667, 0.1667, 0.4685], ["N", 0.3333, 0.5, 0.4685], ["N", 0.5, 0.8333, 0.4685], ["N", 0.5, 0.3333, 0.4685], ["N", 0.6667, 0.6667, 0.4685], ["N", 0.8333, 1.0, 0.4685], ["N", 0.6667, 0.1667, 0.4685], ["N", 0.8333, 0.5, 0.4685], ["N", 0.0, 0.8333, 0.4685], ["N", 1.0, 0.3333, 0.4685], ["Ga", 0.1667, 0.6667, 0.4272], ["Ga", 0.3333, 1.0, 0.4272], ["Ga", 0.1667, 0.1667, 0.4272], ["Ga", 0.3333, 0.5, 0.4272], ["Ga", 0.5, 0.8333, 0.4272], ["Ga", 0.5, 0.3333, 0.4272], ["Ga", 0.6667, 0.6667, 0.4272], ["Ga", 0.8333, 1.0, 0.4272], ["Ga", 0.6667, 0.1667, 0.4272], ["Ga", 0.8333, 0.5, 0.4272], ["Ga", 0.0, 0.8333, 0.4272], ["Ga", 1.0, 0.3333, 0.4272], ["N", 0.0, 0.5, 0.4137], ["N", 0.1667, 0.8333, 0.4137], ["N", 0.0, 0.0, 0.4137], ["N", 0.1667, 0.3333, 0.4137], ["N", 0.3333, 0.6667, 0.4137], ["N", 0.3333, 0.1667, 0.4137], ["N", 0.5, 0.5, 0.4137], ["N", 0.6667, 0.8333, 0.4137], ["N", 0.5, 0.0, 0.4137], ["N", 0.6667, 0.3333, 0.4137], ["N", 0.8333, 0.6667, 0.4137], ["N", 0.8333, 0.1667, 0.4137], ["Ga", 0.0, 0.5, 0.3725], ["Ga", 0.1667, 0.8333, 0.3725], ["Ga", 0.0, 0.0, 0.3725], ["Ga", 0.1667, 0.3333, 0.3725], ["Ga", 0.3333, 0.6667, 0.3725], ["Ga", 0.3333, 0.1667, 0.3725], ["Ga", 0.5, 0.5, 0.3725], ["Ga", 0.6667, 0.8333, 0.3725], ["Ga", 0.5, 0.0, 0.3725], ["Ga", 0.6667, 0.3333, 0.3725], ["Ga", 0.8333, 0.6667, 0.3725], ["Ga", 0.8333, 0.1667, 0.3725], ["N", 0.1667, 0.6667, 0.359], ["N", 0.3333, 1.0, 0.359], ["N", 0.1667, 0.1667, 0.359], ["N", 0.3333, 0.5, 0.359], ["N", 0.5, 0.8333, 0.359], ["N", 0.5, 0.3333, 0.359], ["N", 0.6667, 0.6667, 0.359], ["N", 0.8333, 1.0, 0.359], ["N", 0.6667, 0.1667, 0.359], ["N", 0.8333, 0.5, 0.359], ["N", 0.0, 0.8333, 0.359], ["N", 1.0, 0.3333, 0.359], ["H", 0.3333, 1.0, 0.3375], ["H", 0.1667, 0.1667, 0.3375], ["H", 0.3333, 0.5, 0.3375], ["H", 0.5, 0.8333, 0.3375], ["H", 0.6667, 0.6667, 0.3375], ["H", 0.6667, 0.1667, 0.3375], ["H", 0.8333, 0.5, 0.3375], ["H", 0.0, 0.8333, 0.3375], ["H", 1.0, 0.3333, 0.3375], ["Ga", 0.9995, 0.5018, 0.0019], ["Ga", 0.1652, 0.8345, 0.998], ["Ga", 0.9994, 0.0046, 0.0008], ["Ga", 0.1696, 0.3342, 0.0022], ["Ga", 0.3309, 0.6619, 0.9979], ["Ga", 0.3339, 0.1679, 0.0009], ["Ga", 0.5008, 0.5027, 0.0], ["Ga", 0.6682, 0.8311, 0.0013], ["Ga", 0.5003, 0.9989, 0.9991], ["Ga", 0.6688, 0.3371, 0.999], ["Ga", 0.8317, 0.6657, 0.0005], ["Ga", 0.8332, 0.1668, 0.0072], ["N", 0.1686, 0.6695, 0.0126], ["N", 0.3345, 0.9997, 0.0125], ["N", 0.168, 0.1675, 0.0151], ["N", 0.3343, 0.5015, 0.0143], ["N", 0.498, 0.831, 0.012], ["N", 0.5017, 0.3349, 0.0127], ["N", 0.6672, 0.6653, 0.0148], ["N", 0.8314, 0.9998, 0.0149], ["N", 0.6651, 0.1672, 0.0131], ["N", 0.8331, 0.4998, 0.0149], ["N", 0.9995, 0.8363, 0.0125], ["N", 0.001, 0.334, 0.0141], ["Ga", 0.168, 0.6681, 0.0542], ["Ga", 0.333, 0.9995, 0.0541], ["Ga", 0.1671, 0.1667, 0.0554], ["Ga", 0.3344, 0.5012, 0.0549], ["Ga", 0.4991, 0.8325, 0.054], ["Ga", 0.5004, 0.3341, 0.0543], ["Ga", 0.6669, 0.6658, 0.0551], ["Ga", 0.8333, 0.9983, 0.056], ["Ga", 0.6645, 0.167, 0.0552], ["Ga", 0.8329, 0.5, 0.0551], ["Ga", 0.0002, 0.8333, 0.0542], ["Ga", 0.0017, 0.3349, 0.0559], ["N", 0.0, 0.5, 0.0682], ["N", 0.1667, 0.8333, 0.0682], ["N", 0.0, 0.0, 0.0682], ["N", 0.1667, 0.3333, 0.0682], ["N", 0.3333, 0.6667, 0.0682], ["N", 0.3333, 0.1667, 0.0682], ["N", 0.5, 0.5, 0.0682], ["N", 0.6667, 0.8333, 0.0682], ["N", 0.5, 0.0, 0.0682], ["N", 0.6667, 0.3333, 0.0682], ["N", 0.8333, 0.6667, 0.0682], ["N", 0.8333, 0.1667, 0.0682], ["Ga", 0.0, 0.5, 0.1095], ["Ga", 0.1667, 0.8333, 0.1095], ["Ga", 0.0, 0.0, 0.1095], ["Ga", 0.1667, 0.3333, 0.1095], ["Ga", 0.3333, 0.6667, 0.1095], ["Ga", 0.3333, 0.1667, 0.1095], ["Ga", 0.5, 0.5, 0.1095], ["Ga", 0.6667, 0.8333, 0.1095], ["Ga", 0.5, 0.0, 0.1095], ["Ga", 0.6667, 0.3333, 0.1095], ["Ga", 0.8333, 0.6667, 0.1095], ["Ga", 0.8333, 0.1667, 0.1095], ["N", 0.1667, 0.6667, 0.123], ["N", 0.3333, 1.0, 0.123], ["N", 0.1667, 0.1667, 0.123], ["N", 0.3333, 0.5, 0.123], ["N", 0.5, 0.8333, 0.123], ["N", 0.5, 0.3333, 0.123], ["N", 0.6667, 0.6667, 0.123], ["N", 0.8333, 1.0, 0.123], ["N", 0.6667, 0.1667, 0.123], ["N", 0.8333, 0.5, 0.123], ["N", 0.0, 0.8333, 0.123], ["N", 1.0, 0.3333, 0.123], ["Ga", 0.1667, 0.6667, 0.1642], ["Ga", 0.3333, 1.0, 0.1642], ["Ga", 0.1667, 0.1667, 0.1642], ["Ga", 0.3333, 0.5, 0.1642], ["Ga", 0.5, 0.8333, 0.1642], ["Ga", 0.5, 0.3333, 0.1642], ["Ga", 0.6667, 0.6667, 0.1642], ["Ga", 0.8333, 1.0, 0.1642], ["Ga", 0.6667, 0.1667, 0.1642], ["Ga", 0.8333, 0.5, 0.1642], ["Ga", 0.0, 0.8333, 0.1642], ["Ga", 1.0, 0.3333, 0.1642], ["N", 0.0, 0.5, 0.1777], ["N", 0.1667, 0.8333, 0.1777], ["N", 0.0, 0.0, 0.1777], ["N", 0.1667, 0.3333, 0.1777], ["N", 0.3333, 0.6667, 0.1777], ["N", 0.3333, 0.1667, 0.1777], ["N", 0.5, 0.5, 0.1777], ["N", 0.6667, 0.8333, 0.1777], ["N", 0.5, 0.0, 0.1777], ["N", 0.6667, 0.3333, 0.1777], ["N", 0.8333, 0.6667, 0.1777], ["N", 0.8333, 0.1667, 0.1777], ["Ga", 0.0, 0.5, 0.219], ["Ga", 0.1667, 0.8333, 0.219], ["Ga", 0.0, 0.0, 0.219], ["Ga", 0.1667, 0.3333, 0.219], ["Ga", 0.3333, 0.6667, 0.219], ["Ga", 0.3333, 0.1667, 0.219], ["Ga", 0.5, 0.5, 0.219], ["Ga", 0.6667, 0.8333, 0.219], ["Ga", 0.5, 0.0, 0.219], ["Ga", 0.6667, 0.3333, 0.219], ["Ga", 0.8333, 0.6667, 0.219], ["Ga", 0.8333, 0.1667, 0.219], ["N", 0.1667, 0.6667, 0.2325], ["N", 0.3333, 1.0, 0.2325], ["N", 0.1667, 0.1667, 0.2325], ["N", 0.3333, 0.5, 0.2325], ["N", 0.5, 0.8333, 0.2325], ["N", 0.5, 0.3333, 0.2325], ["N", 0.6667, 0.6667, 0.2325], ["N", 0.8333, 1.0, 0.2325], ["N", 0.6667, 0.1667, 0.2325], ["N", 0.8333, 0.5, 0.2325], ["N", 0.0, 0.8333, 0.2325], ["N", 1.0, 0.3333, 0.2325], ["H", 0.3333, 1.0, 0.254], ["H", 0.1667, 0.1667, 0.254], ["H", 0.3333, 0.5, 0.254], ["H", 0.5, 0.8333, 0.254], ["H", 0.6667, 0.6667, 0.254], ["H", 0.6667, 0.1667, 0.254], ["H", 0.8333, 0.5, 0.254], ["H", 0.0, 0.8333, 0.254], ["H", 1.0, 0.3333, 0.254], ["Al", 0.9606, 0.5057, 0.7491], ["O", 0.1028, 0.475, 0.9135], ["O", 0.422, 0.6523, 0.8126], ["O", 0.2084, 0.2301, 0.6835], ["O", 0.1385, 0.8599, 0.8772], ["O", 0.776, 0.7819, 0.7366], ["Ta", 0.2975, 0.1382, 0.6719], ["Al", 0.7878, 0.5277, 0.828], ["Ta", 0.0453, 0.0129, 0.8156], ["O", 0.6552, 0.8893, 0.8183], ["O", 0.2246, 0.3927, 0.8085], ["O", 0.5431, 0.359, 0.8994], ["O", 0.8525, 0.6257, 0.6306], ["O", 0.9371, 0.8666, 0.784], ["O", 0.7994, 0.7883, 0.6727], ["O", 0.8205, 0.3939, 0.9061], ["Ta", 0.4684, 0.8218, 0.6557], ["O", 0.1643, 0.9326, 0.8181], ["O", 0.8065, 0.1309, 0.6324], ["O", 0.1615, 0.841, 0.9594], ["O", 0.3282, 0.7094, 0.6268], ["O", 0.7193, 0.4856, 0.6791], ["O", 0.198, 0.402, 0.6304], ["O", 0.3164, 0.6294, 0.959], ["O", 0.5025, 0.5334, 0.9619], ["O", 0.4207, 0.5686, 0.9104], ["O", 0.6759, 0.1827, 0.682], ["O", 0.8829, 0.5965, 0.7668], ["Ta", 0.144, 0.7871, 0.8433], ["O", 0.1249, 0.6132, 0.863], ["O", 0.0659, 0.3377, 0.8619], ["Ta", 0.4711, 0.847, 0.8112], ["O", 0.5269, 0.205, 0.8468], ["O", 0.9841, 0.4899, 0.9633], ["O", 0.7255, 0.6471, 0.8111], ["Ta", 0.8496, 0.5006, 0.9426], ["Ta", 0.5896, 0.6873, 0.937], ["O", 0.1401, 0.8348, 0.6277], ["Ta", 0.6589, 0.3288, 0.7098], ["O", 0.6542, 0.4759, 0.729], ["Ta", 0.6522, 0.3086, 0.8787], ["O", 0.9634, 0.6575, 0.8307], ["O", 0.9861, 0.6616, 0.9169], ["Al", 0.0273, 0.6777, 0.6418], ["O", 0.5714, 0.135, 0.7303], ["Al", 0.5864, 0.0139, 0.7025], ["O", 0.0856, 0.3966, 0.683], ["O", 0.3866, 0.8235, 0.7758], ["O", 0.7094, 0.3778, 0.8044], ["Al", 0.0642, 0.2387, 0.6965], ["O", 0.6729, 0.4857, 0.8578], ["O", 0.4178, 0.9074, 0.6842], ["Al", 0.6913, 0.4772, 0.6423], ["Al", 0.2047, 0.3313, 0.844], ["Al", 0.5963, 0.7612, 0.7361], ["O", 0.0052, 0.066, 0.9646], ["Ta", 0.7982, 0.701, 0.7717], ["O", 0.3602, 0.6408, 0.6735], ["Ta", 0.5119, 0.9709, 0.9222], ["O", 0.5738, 0.6548, 0.768], ["O", 0.2169, 0.2997, 0.9149], ["O", 0.5691, 0.9061, 0.7339], ["O", 0.3139, 0.1733, 0.9623], ["O", 0.1137, 0.6698, 0.6735], ["Al", 0.7212, 0.7872, 0.8323], ["Ta", 0.4166, 0.5038, 0.791], ["Ta", 0.1374, 0.8383, 0.9201], ["O", 0.8307, 0.3867, 0.8548], ["O", 0.5752, 0.8476, 0.9184], ["Ta", 0.531, 0.2307, 0.8072], ["O", 0.9516, 0.9792, 0.6289], ["O", 0.5988, 0.1272, 0.8982], ["O", 0.6159, 0.6925, 0.8606], ["O", 0.3404, 0.836, 0.838], ["O", 0.3243, 0.8674, 0.9138], ["Ta", 0.7381, 0.6539, 0.7017], ["O", 0.0625, 0.2422, 0.7335], ["O", 0.1103, 0.6375, 0.7324], ["O", 0.6829, 0.6379, 0.9123], ["O", 0.5228, 0.0119, 0.96], ["O", 0.4058, 0.1383, 0.7741], ["O", 0.9221, 0.0869, 0.683], ["O", 0.3699, 0.4253, 0.8606], ["O", 0.5547, 0.4923, 0.63], ["O", 0.571, 0.6537, 0.7065], ["O", 0.8288, 0.6366, 0.9625], ["Ta", 0.4356, 0.0004, 0.7567], ["O", 0.0314, 0.1416, 0.7895], ["Ta", 0.2492, 0.4771, 0.9325], ["O", 0.012, 0.4108, 0.7718], ["O", 0.2771, 0.9147, 0.7353], ["Ta", 0.8194, 0.9581, 0.6556], ["O", 0.4646, 0.3707, 0.8036], ["O", 0.6469, 0.927, 0.6781], ["O", 0.699, 0.8217, 0.964], ["O", 0.5436, 0.0573, 0.7995], ["O", 0.5196, 0.0065, 0.632], ["Al", 0.6735, 0.164, 0.6451], ["Ta", 0.1321, 0.7774, 0.707], ["O", 0.6834, 0.3185, 0.63], ["Ta", 0.1833, 0.5237, 0.6552], ["O", 0.4658, 0.2367, 0.6913], ["Ta", 0.5382, 0.5247, 0.8794], ["O", 0.1785, 0.3402, 0.9634], ["O", 0.035, 0.5268, 0.6297], ["O", 0.3264, 0.1574, 0.6331], ["O", 0.6356, 0.8314, 0.6314], ["O", 0.8964, 0.9096, 0.8391], ["O", 0.8336, 0.3839, 0.7255], ["O", 0.1147, 0.997, 0.9195], ["O", 0.3036, 0.4379, 0.759], ["Ta", 0.1068, 0.3136, 0.7694], ["O", 0.1552, 0.1566, 0.8402], ["Ta", 0.9996, 0.445, 0.8771], ["Ta", 0.1649, 0.1568, 0.9419], ["O", 0.9456, 0.7251, 0.7101], ["O", 0.1877, 0.9578, 0.6864], ["O", 0.6944, 0.3499, 0.9608]]}, "structure_after_r2scan": {"lattice_angstrom": [[9.567, 5.524, 0.0], [-9.567, 5.524, 0.0], [0.0, 0.0, 47.438]], "sites_fractional": [["Ga", 0.0027, 0.5007, 0.5904], ["Ga", 0.1676, 0.8358, 0.5907], ["Ga", 0.9975, 0.9983, 0.5914], ["Ga", 0.173, 0.3417, 0.593], ["Ga", 0.3332, 0.6713, 0.589], ["Ga", 0.3328, 0.1655, 0.5941], ["Ga", 0.5063, 0.5001, 0.5934], ["Ga", 0.6625, 0.8323, 0.5919], ["Ga", 0.4998, 0.9994, 0.5915], ["Ga", 0.6666, 0.3299, 0.5893], ["Ga", 0.8374, 0.6681, 0.5912], ["Ga", 0.8331, 0.1615, 0.5925], ["N", 0.165, 0.667, 0.5762], ["N", 0.3355, 0.0027, 0.5784], ["N", 0.1672, 0.1699, 0.5801], ["N", 0.3411, 0.5047, 0.5785], ["N", 0.5012, 0.8362, 0.5769], ["N", 0.4981, 0.3294, 0.5782], ["N", 0.6705, 0.6694, 0.5787], ["N", 0.8304, 0.9978, 0.5777], ["N", 0.6687, 0.1647, 0.5778], ["N", 0.8344, 0.4989, 0.5775], ["N", 0.9987, 0.8348, 0.5771], ["N", 0.0003, 0.3311, 0.5793], ["Ga", 0.1663, 0.6671, 0.536], ["Ga", 0.3339, 0.0009, 0.5372], ["Ga", 0.1671, 0.1673, 0.5379], ["Ga", 0.335, 0.5005, 0.5372], ["Ga", 0.5008, 0.8343, 0.5364], ["Ga", 0.4988, 0.3325, 0.5372], ["Ga", 0.6672, 0.6672, 0.5374], ["Ga", 0.8326, 0.9995, 0.537], ["Ga", 0.6671, 0.1659, 0.5368], ["Ga", 0.8338, 0.5003, 0.5365], ["Ga", 0.9994, 0.8334, 0.5366], ["Ga", 0.9999, 0.3326, 0.5374], ["N", 0.0, 0.5, 0.5232], ["N", 0.1667, 0.8333, 0.5232], ["N", 0.0, 0.0, 0.5232], ["N", 0.1667, 0.3333, 0.5232], ["N", 0.3333, 0.6667, 0.5232], ["N", 0.3333, 0.1667, 0.5232], ["N", 0.5, 0.5, 0.5232], ["N", 0.6667, 0.8333, 0.5232], ["N", 0.5, 0.0, 0.5232], ["N", 0.6667, 0.3333, 0.5232], ["N", 0.8333, 0.6667, 0.5232], ["N", 0.8333, 0.1667, 0.5232], ["Ga", 0.0, 0.5, 0.482], ["Ga", 0.1667, 0.8333, 0.482], ["Ga", 0.0, 0.0, 0.482], ["Ga", 0.1667, 0.3333, 0.482], ["Ga", 0.3333, 0.6667, 0.482], ["Ga", 0.3333, 0.1667, 0.482], ["Ga", 0.5, 0.5, 0.482], ["Ga", 0.6667, 0.8333, 0.482], ["Ga", 0.5, 0.0, 0.482], ["Ga", 0.6667, 0.3333, 0.482], ["Ga", 0.8333, 0.6667, 0.482], ["Ga", 0.8333, 0.1667, 0.482], ["N", 0.1667, 0.6667, 0.4685], ["N", 0.3333, 1.0, 0.4685], ["N", 0.1667, 0.1667, 0.4685], ["N", 0.3333, 0.5, 0.4685], ["N", 0.5, 0.8333, 0.4685], ["N", 0.5, 0.3333, 0.4685], ["N", 0.6667, 0.6667, 0.4685], ["N", 0.8333, 1.0, 0.4685], ["N", 0.6667, 0.1667, 0.4685], ["N", 0.8333, 0.5, 0.4685], ["N", 0.0, 0.8333, 0.4685], ["N", 1.0, 0.3333, 0.4685], ["Ga", 0.1667, 0.6667, 0.4272], ["Ga", 0.3333, 1.0, 0.4272], ["Ga", 0.1667, 0.1667, 0.4272], ["Ga", 0.3333, 0.5, 0.4272], ["Ga", 0.5, 0.8333, 0.4272], ["Ga", 0.5, 0.3333, 0.4272], ["Ga", 0.6667, 0.6667, 0.4272], ["Ga", 0.8333, 1.0, 0.4272], ["Ga", 0.6667, 0.1667, 0.4272], ["Ga", 0.8333, 0.5, 0.4272], ["Ga", 0.0, 0.8333, 0.4272], ["Ga", 1.0, 0.3333, 0.4272], ["N", 0.0, 0.5, 0.4137], ["N", 0.1667, 0.8333, 0.4137], ["N", 0.0, 0.0, 0.4137], ["N", 0.1667, 0.3333, 0.4137], ["N", 0.3333, 0.6667, 0.4137], ["N", 0.3333, 0.1667, 0.4137], ["N", 0.5, 0.5, 0.4137], ["N", 0.6667, 0.8333, 0.4137], ["N", 0.5, 0.0, 0.4137], ["N", 0.6667, 0.3333, 0.4137], ["N", 0.8333, 0.6667, 0.4137], ["N", 0.8333, 0.1667, 0.4137], ["Ga", 0.0, 0.5, 0.3725], ["Ga", 0.1667, 0.8333, 0.3725], ["Ga", 0.0, 0.0, 0.3725], ["Ga", 0.1667, 0.3333, 0.3725], ["Ga", 0.3333, 0.6667, 0.3725], ["Ga", 0.3333, 0.1667, 0.3725], ["Ga", 0.5, 0.5, 0.3725], ["Ga", 0.6667, 0.8333, 0.3725], ["Ga", 0.5, 0.0, 0.3725], ["Ga", 0.6667, 0.3333, 0.3725], ["Ga", 0.8333, 0.6667, 0.3725], ["Ga", 0.8333, 0.1667, 0.3725], ["N", 0.1667, 0.6667, 0.359], ["N", 0.3333, 1.0, 0.359], ["N", 0.1667, 0.1667, 0.359], ["N", 0.3333, 0.5, 0.359], ["N", 0.5, 0.8333, 0.359], ["N", 0.5, 0.3333, 0.359], ["N", 0.6667, 0.6667, 0.359], ["N", 0.8333, 1.0, 0.359], ["N", 0.6667, 0.1667, 0.359], ["N", 0.8333, 0.5, 0.359], ["N", 0.0, 0.8333, 0.359], ["N", 1.0, 0.3333, 0.359], ["H", 0.3333, 1.0, 0.3375], ["H", 0.1667, 0.1667, 0.3375], ["H", 0.3333, 0.5, 0.3375], ["H", 0.5, 0.8333, 0.3375], ["H", 0.6667, 0.6667, 0.3375], ["H", 0.6667, 0.1667, 0.3375], ["H", 0.8333, 0.5, 0.3375], ["H", 0.0, 0.8333, 0.3375], ["H", 1.0, 0.3333, 0.3375], ["Ga", 0.9982, 0.5009, 0.0012], ["Ga", 0.1643, 0.8339, 0.9974], ["Ga", 0.9981, 0.0034, 0.0005], ["Ga", 0.1687, 0.3334, 0.0019], ["Ga", 0.3304, 0.6609, 0.9973], ["Ga", 0.3326, 0.1667, 0.0004], ["Ga", 0.5001, 0.5016, 0.9998], ["Ga", 0.6668, 0.8299, 0.0008], ["Ga", 0.4995, 0.9979, 0.9986], ["Ga", 0.6679, 0.3359, 0.9988], ["Ga", 0.8308, 0.6646, 0.9999], ["Ga", 0.833, 0.1662, 0.0065], ["N", 0.1679, 0.6686, 0.0121], ["N", 0.3337, 0.9988, 0.0122], ["N", 0.1671, 0.1667, 0.0149], ["N", 0.3336, 0.5008, 0.0141], ["N", 0.4971, 0.83, 0.012], ["N", 0.5005, 0.3337, 0.0126], ["N", 0.6665, 0.6646, 0.0145], ["N", 0.8301, 0.9986, 0.0146], ["N", 0.6647, 0.166, 0.0129], ["N", 0.8325, 0.4991, 0.0147], ["N", 0.9988, 0.8353, 0.0123], ["N", 0.0003, 0.3337, 0.014], ["Ga", 0.1679, 0.668, 0.0538], ["Ga", 0.3329, 0.9994, 0.0539], ["Ga", 0.1671, 0.1666, 0.0552], ["Ga", 0.3343, 0.5012, 0.0547], ["Ga", 0.4988, 0.8322, 0.0538], ["Ga", 0.5002, 0.334, 0.0541], ["Ga", 0.6668, 0.6658, 0.0549], ["Ga", 0.833, 0.9982, 0.0558], ["Ga", 0.6645, 0.1668, 0.055], ["Ga", 0.8328, 0.5001, 0.055], ["Ga", 1.0, 0.8331, 0.0539], ["Ga", 0.0015, 0.335, 0.0556], ["N", 0.0, 0.5, 0.0682], ["N", 0.1667, 0.8333, 0.0682], ["N", 0.0, 0.0, 0.0682], ["N", 0.1667, 0.3333, 0.0682], ["N", 0.3333, 0.6667, 0.0682], ["N", 0.3333, 0.1667, 0.0682], ["N", 0.5, 0.5, 0.0682], ["N", 0.6667, 0.8333, 0.0682], ["N", 0.5, 0.0, 0.0682], ["N", 0.6667, 0.3333, 0.0682], ["N", 0.8333, 0.6667, 0.0682], ["N", 0.8333, 0.1667, 0.0682], ["Ga", 0.0, 0.5, 0.1095], ["Ga", 0.1667, 0.8333, 0.1095], ["Ga", 0.0, 0.0, 0.1095], ["Ga", 0.1667, 0.3333, 0.1095], ["Ga", 0.3333, 0.6667, 0.1095], ["Ga", 0.3333, 0.1667, 0.1095], ["Ga", 0.5, 0.5, 0.1095], ["Ga", 0.6667, 0.8333, 0.1095], ["Ga", 0.5, 0.0, 0.1095], ["Ga", 0.6667, 0.3333, 0.1095], ["Ga", 0.8333, 0.6667, 0.1095], ["Ga", 0.8333, 0.1667, 0.1095], ["N", 0.1667, 0.6667, 0.123], ["N", 0.3333, 1.0, 0.123], ["N", 0.1667, 0.1667, 0.123], ["N", 0.3333, 0.5, 0.123], ["N", 0.5, 0.8333, 0.123], ["N", 0.5, 0.3333, 0.123], ["N", 0.6667, 0.6667, 0.123], ["N", 0.8333, 1.0, 0.123], ["N", 0.6667, 0.1667, 0.123], ["N", 0.8333, 0.5, 0.123], ["N", 0.0, 0.8333, 0.123], ["N", 1.0, 0.3333, 0.123], ["Ga", 0.1667, 0.6667, 0.1642], ["Ga", 0.3333, 1.0, 0.1642], ["Ga", 0.1667, 0.1667, 0.1642], ["Ga", 0.3333, 0.5, 0.1642], ["Ga", 0.5, 0.8333, 0.1642], ["Ga", 0.5, 0.3333, 0.1642], ["Ga", 0.6667, 0.6667, 0.1642], ["Ga", 0.8333, 1.0, 0.1642], ["Ga", 0.6667, 0.1667, 0.1642], ["Ga", 0.8333, 0.5, 0.1642], ["Ga", 0.0, 0.8333, 0.1642], ["Ga", 1.0, 0.3333, 0.1642], ["N", 0.0, 0.5, 0.1777], ["N", 0.1667, 0.8333, 0.1777], ["N", 0.0, 0.0, 0.1777], ["N", 0.1667, 0.3333, 0.1777], ["N", 0.3333, 0.6667, 0.1777], ["N", 0.3333, 0.1667, 0.1777], ["N", 0.5, 0.5, 0.1777], ["N", 0.6667, 0.8333, 0.1777], ["N", 0.5, 0.0, 0.1777], ["N", 0.6667, 0.3333, 0.1777], ["N", 0.8333, 0.6667, 0.1777], ["N", 0.8333, 0.1667, 0.1777], ["Ga", 0.0, 0.5, 0.219], ["Ga", 0.1667, 0.8333, 0.219], ["Ga", 0.0, 0.0, 0.219], ["Ga", 0.1667, 0.3333, 0.219], ["Ga", 0.3333, 0.6667, 0.219], ["Ga", 0.3333, 0.1667, 0.219], ["Ga", 0.5, 0.5, 0.219], ["Ga", 0.6667, 0.8333, 0.219], ["Ga", 0.5, 0.0, 0.219], ["Ga", 0.6667, 0.3333, 0.219], ["Ga", 0.8333, 0.6667, 0.219], ["Ga", 0.8333, 0.1667, 0.219], ["N", 0.1667, 0.6667, 0.2325], ["N", 0.3333, 1.0, 0.2325], ["N", 0.1667, 0.1667, 0.2325], ["N", 0.3333, 0.5, 0.2325], ["N", 0.5, 0.8333, 0.2325], ["N", 0.5, 0.3333, 0.2325], ["N", 0.6667, 0.6667, 0.2325], ["N", 0.8333, 1.0, 0.2325], ["N", 0.6667, 0.1667, 0.2325], ["N", 0.8333, 0.5, 0.2325], ["N", 0.0, 0.8333, 0.2325], ["N", 1.0, 0.3333, 0.2325], ["H", 0.3333, 1.0, 0.254], ["H", 0.1667, 0.1667, 0.254], ["H", 0.3333, 0.5, 0.254], ["H", 0.5, 0.8333, 0.254], ["H", 0.6667, 0.6667, 0.254], ["H", 0.6667, 0.1667, 0.254], ["H", 0.8333, 0.5, 0.254], ["H", 0.0, 0.8333, 0.254], ["H", 1.0, 0.3333, 0.254], ["Al", 0.9479, 0.5046, 0.7501], ["O", 0.1009, 0.4723, 0.9131], ["O", 0.4179, 0.649, 0.8134], ["O", 0.2036, 0.2311, 0.6829], ["O", 0.1203, 0.8476, 0.8763], ["O", 0.7646, 0.7873, 0.7353], ["Ta", 0.2917, 0.1376, 0.6718], ["Al", 0.7671, 0.5298, 0.8245], ["Ta", 0.0341, 0.008, 0.8149], ["O", 0.6433, 0.8885, 0.8198], ["O", 0.2196, 0.3898, 0.8089], ["O", 0.5403, 0.3519, 0.8986], ["O", 0.8504, 0.6288, 0.6303], ["O", 0.9184, 0.8652, 0.7833], ["O", 0.7941, 0.7937, 0.6719], ["O", 0.8165, 0.3936, 0.9058], ["Ta", 0.4679, 0.8295, 0.655], ["O", 0.1456, 0.9196, 0.8166], ["O", 0.8047, 0.1352, 0.632], ["O", 0.1574, 0.8404, 0.9589], ["O", 0.3273, 0.7158, 0.6263], ["O", 0.7149, 0.4897, 0.6788], ["O", 0.1985, 0.4087, 0.63], ["O", 0.3191, 0.6282, 0.9585], ["O", 0.4992, 0.5258, 0.9616], ["O", 0.4171, 0.5586, 0.9099], ["O", 0.6738, 0.1932, 0.6812], ["O", 0.868, 0.5954, 0.7669], ["Ta", 0.1234, 0.7738, 0.8424], ["O", 0.0996, 0.5968, 0.8611], ["O", 0.0674, 0.3308, 0.8626], ["Ta", 0.4599, 0.8435, 0.8112], ["O", 0.5163, 0.1956, 0.846], ["O", 0.9809, 0.4872, 0.9627], ["O", 0.7054, 0.6444, 0.8096], ["Ta", 0.8446, 0.4968, 0.9421], ["Ta", 0.5839, 0.6807, 0.9367], ["O", 0.1387, 0.8373, 0.6276], ["Ta", 0.6511, 0.3328, 0.7096], ["O", 0.6454, 0.4816, 0.7282], ["Ta", 0.6447, 0.2928, 0.8773], ["O", 0.9433, 0.6468, 0.8289], ["O", 0.9814, 0.659, 0.9171], ["Al", 0.0243, 0.6817, 0.6421], ["O", 0.5661, 0.1362, 0.7291], ["Al", 0.5839, 0.0242, 0.7014], ["O", 0.0836, 0.4011, 0.6826], ["O", 0.3883, 0.8145, 0.7746], ["O", 0.6999, 0.3732, 0.8033], ["Al", 0.0637, 0.2448, 0.6965], ["O", 0.6717, 0.4757, 0.8568], ["O", 0.418, 0.9182, 0.6829], ["Al", 0.6892, 0.4803, 0.6419], ["Al", 0.2035, 0.3244, 0.8441], ["Al", 0.5844, 0.7622, 0.7352], ["O", 0.9987, 0.061, 0.9642], ["Ta", 0.7824, 0.7009, 0.7699], ["O", 0.3569, 0.6493, 0.6732], ["Ta", 0.5054, 0.9623, 0.922], ["O", 0.5629, 0.655, 0.7667], ["O", 0.2123, 0.2954, 0.9145], ["O", 0.5606, 0.9104, 0.7329], ["O", 0.3088, 0.1685, 0.9619], ["O", 0.1057, 0.673, 0.6743], ["Al", 0.7094, 0.785, 0.8325], ["Ta", 0.41, 0.5031, 0.7914], ["Ta", 0.1314, 0.8362, 0.9193], ["O", 0.817, 0.3436, 0.8558], ["O", 0.5648, 0.8362, 0.9173], ["Ta", 0.5205, 0.2277, 0.8062], ["O", 0.9516, 0.9868, 0.6289], ["O", 0.5952, 0.1176, 0.8979], ["O", 0.614, 0.6833, 0.8607], ["O", 0.3177, 0.8214, 0.8363], ["O", 0.3179, 0.8662, 0.9125], ["Ta", 0.7294, 0.6581, 0.7005], ["O", 0.0599, 0.2494, 0.7335], ["O", 0.0957, 0.6369, 0.7332], ["O", 0.6795, 0.6325, 0.9123], ["O", 0.5179, 0.0051, 0.9598], ["O", 0.4103, 0.1413, 0.7721], ["O", 0.9205, 0.0942, 0.6831], ["O", 0.3702, 0.4171, 0.8599], ["O", 0.5526, 0.495, 0.6296], ["O", 0.5627, 0.6591, 0.7051], ["O", 0.8227, 0.6332, 0.9621], ["Ta", 0.4364, 0.9946, 0.7559], ["O", 0.0257, 0.1406, 0.789], ["Ta", 0.2455, 0.4721, 0.932], ["O", 0.002, 0.4105, 0.7725], ["O", 0.2747, 0.9112, 0.7355], ["Ta", 0.8191, 0.9673, 0.6553], ["O", 0.4562, 0.3659, 0.8034], ["O", 0.647, 0.9396, 0.6773], ["O", 0.6911, 0.8179, 0.9634], ["O", 0.5295, 0.047, 0.7992], ["O", 0.5201, 0.013, 0.631], ["Al", 0.6724, 0.1698, 0.6446], ["Ta", 0.1208, 0.7776, 0.7078], ["O", 0.683, 0.3235, 0.6292], ["Ta", 0.1818, 0.5283, 0.6548], ["O", 0.4599, 0.2387, 0.691], ["Ta", 0.5367, 0.5144, 0.8794], ["O", 0.1732, 0.336, 0.9632], ["O", 0.0345, 0.5325, 0.6296], ["O", 0.3235, 0.1577, 0.633], ["O", 0.635, 0.8379, 0.631], ["O", 0.8856, 0.906, 0.8385], ["O", 0.8224, 0.3842, 0.7265], ["O", 0.1104, 0.9961, 0.9185], ["O", 0.2957, 0.4426, 0.7594], ["Ta", 0.0992, 0.3155, 0.7698], ["O", 0.1516, 0.15, 0.8392], ["Ta", 0.9891, 0.429, 0.8771], ["Ta", 0.1596, 0.1528, 0.9417], ["O", 0.9355, 0.7309, 0.7105], ["O", 0.1813, 0.9576, 0.6868], ["O", 0.6911, 0.3454, 0.9607]]}, "definitions": "The barrier for holes is the channel's valence edge less the insulator's, and that for electrons is the insulator's conduction edge less the channel's. By our own rule, the glass's valence edge passes over one filled level for every 20 anions, which in oxides usually puts it 0.2 to 0.7 eV under the highest, and with nitrogen can put it further. Its conduction edge passes over up to as many empty levels that are spread over fewer than ten atoms.", "run_times": ["r²SCAN and HSE06 on the channel's crystal (4 atoms): 11 s on 16 vCPUs (Intel Xeon).", "melt, quench and vibrations of the glass with PET-MAD, 6 runs (96 atoms): 1,826 to 2,094 s each on 4 vCPUs (AMD EPYC).", "r²SCAN relaxation of the glass in the DFT code, 6 runs (96 atoms): 164 to 780 s each on 16 vCPUs (AMD EPYC).", "levels of the glass in the DFT code, once with HSE06 and twice with dielectric-dependent PBE0, 6 runs (96 atoms): 174 to 640 s each on 16 vCPUs (AMD EPYC, Intel Xeon).", "melt and quench of the insulator on the channel with PET-MAD, 10 runs (286 atoms): 1,157 to 2,018 s each on 16 vCPUs (AMD EPYC).", "r²SCAN relaxation of the stack in the DFT code, 10 runs (376 atoms): 320 to 786 s each on 16 vCPUs (AMD EPYC, Intel Xeon)."]}